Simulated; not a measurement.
{"formula": "BaAu2Sn", "space_group": "R-3m", "property": "band gap", "method": {"name": "HSE06, without phonons or spin–orbit coupling", "program": "dft", "known_error": "In our tests HSE06 closed several narrow gaps, of up to 0.3 eV, and an optical one of 0.75 eV. A zero can also be false where the real crystal has a lower symmetry."}, "structure": {"cell": {"a": 4.765, "c": 17.041}, "sites": [["Ba", "3a", 0, 0, 0], ["Au", "6c", 0, 0, 0.2087], ["Sn", "3b", 0, 0, 0.5]], "relaxed_in": "r²SCAN", "starting_structure": "a calculated one from the Alexandria database"}, "values": {"band_gap_eV": 0.0, "band_gap_with_spin_orbit_eV": null}, "ground_state": {"method": "r²SCAN", "program": "dft", "energy_above_hull_meV_per_atom": 94, "band_gap_eV": 0.0, "band_gap_with_spin_orbit_eV": 0.0, "magnetic_order": "none"}, "notes_on_the_results": {"notes": ["HSE06 with spin–orbit coupling wasn't run, since so plain a metal would have no gap with it either."]}, "run_times": {"this_property": ["HSE06 single point with band energies (4 atoms, 196 k-points, bands at 7 k-points): 19 s on 16 vCPUs (AMD EPYC)."]}}